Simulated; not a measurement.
{"step": "Si• + H₂ → Si–H + H", "site": "a dangling bond on Si, backed by three Si (a centre of the Pb family)", "place": "0.8 Å into the Si from interface 1, Si(001) under Si₂N₂O", "stack": "Si₂N₂O on Si(001)", "series": ["a molecule that passivates one dangling bond and frees an H atom (at H119, a dangling bond on Si, backed by three Si (a centre of the Pb family)) in a stack of Si₂N₂O on Si(001), by the molecule", "the step X• + H₂ → X–H + H (X is the site's own atom), at the dangling bonds in a stack of Si₂N₂O on Si(001)"], "model": "The clean cell has 244 atoms and is 11.5 × 11.5 Å in the plane. It repeats 18 Å of Si and 10 Å of amorphous Si₂N₂O, with no vacuum. In the plane the Si has r²SCAN's lattice constant (a = 5.444 Å). The film is one small, fully bonded network of about 2.9 g/cm³, which stands in for the glass. The channel's atoms with one, two and three bonds to O or N number 2, 6 and 1 at interface 1, and 2, 6 and 1 at interface 2. The cell is one of 48 networks that were annealed by switching bonds under a model of springs, with eight H atoms on chosen sorts of site. The learned potential PET-MAD relaxed the lowest, and r²SCAN chose among eight for a low energy, a clean gap, a small field in the channel and a usual density. The first choice broke bonds as it aged, and this is a later one. The cell was aged until 47 anneals and pushes with PET-MAD proposed nothing that r²SCAN put 0.01 eV lower. r²SCAN then relaxed its atoms and its period. A real interface has many local structures, and this is only one.", "method": "Plane-wave PAW DFT in our DFT code, with waves that fade out about a cutoff of 510 eV and end at 561, the one k-point (¼, ¼, ¼) and 0.01 eV of Gaussian smearing. A model of springs sketched routes for this step, with its possible partners and the sides from which they meet. A learned potential followed those, and proposed 2 routes. The meta-GGA r²SCAN took a single point at each one's top, and relaxed the ends of each, with all atoms free in a fixed lattice. It ran a climbing-image nudged elastic band of five inner images on 2 of them, and the one with about the lowest top is given, with a preference for the named bonds and for low ends. The screened hybrid HSE06 then relaxed that route's ends and band again. The values in the double range-separated hybrid HISS and the long-range corrected hybrid LC-ωPBE are single points on HSE06's structures. The values in r²SCAN+rVV10 and the GGA RPBE are single points on r²SCAN's structures. The periodic images of each stage's fitted dipole are removed by this study's own model of layered dielectrics. Every functional's start, top and end were solved with a search for lower electronic states. This is one step at one site of one model, and another mechanism can be lower. The energies have no vibrations, tunnelling or temperature.", "known_errors": "Against 10 measured activation energies of H₂'s reaction with dangling bonds and of the H's loss, with zero-point terms, HSE06 was 0.35 eV off on average (16% of their size). That missed our marks, but beat predicting no change between like cases. The others' mean misses were: HISS 0.36 eV (17%), r²SCAN 0.39 eV (18%). At the Si and Ge of a channel, its barriers counted from H₂ in the gas were on average 0.33 eV too low (21%), and its energies to free an H atom 0.48 eV too high (18%). Some of the measured barriers count from H₂ dissolved in the oxide, which could move that first error by 0.1 eV (6%) either way. Those are all in Si, SiGe, SiC or SiO₂, and no other material's, passivant's or step's energy was checked. In 162 cases drawn at random, a wider search from another seed found a top over 0.1 eV lower in r²SCAN for 11, by up to 1.05 eV (65% of its barrier). In 124 cases, VASP's r²SCAN barrier on the same structures differed by 0.01 eV on average (0.9%). A site alone was relaxed once from the clean stack's structure, with no search for lower forms. ", "notes": ["In HSE06 and r²SCAN the H that is given off ends bonded to Si93, and not as a free atom.", "In HSE06 and r²SCAN the program warned that an end may lie above its minimum, which would make the barrier from it too low.", "In r²SCAN the path passes a well of at least 0.33 eV, so it is more than one step, and only one of its tops was climbed.", "In r²SCAN the path dips at least 0.11 eV under its start on that side of the top, so the barrier from that dip is higher.", "In r²SCAN another route's end, with the products placed otherwise, lies 0.47 eV under this one's, so the barrier from there is that much higher.", "In HSE06, HISS and LC-ωPBE the end has spin or a change of bonds elsewhere in the stack. Its energy then depends on this thin cell, so no barrier or reaction energy uses it.", "In RPBE the end has a hole in the stack's own bands, or on atoms further from the site. Its energy then may depend on this thin cell, so no barrier or reaction energy uses it."], "conventions": "The reaction energy is the end's less the start's. Each is this route's own local minimum, with the reactants or the products side by side, and their lowest form can lie well under it. Atoms keep their numbers in the clean stack, but for added ones and the site's own H, which follow those, and z runs across the layers. Each near atom is given in one periodic image, so a bond may cross the cell's edge. An IAO charge is an atom's charge in our DFT code's intrinsic atomic orbitals.", "bonds_in_HSE06": {"broken": ["Si90–Si93", "H245–H246"], "formed": ["Si93–H246", "Si115–H245"]}, "barrier_eV": {"HSE06": 0.96, "HISS": 0.93, "LC-ωPBE": 0.87, "r²SCAN": 0.95, "r²SCAN+rVV10": 0.94, "RPBE": 1.03}, "reverse_barrier_eV": {"r²SCAN": 0.71, "r²SCAN+rVV10": 0.68}, "reaction_energy_eV": {"r²SCAN": 0.24, "r²SCAN+rVV10": 0.26}, "eV over the neutral dangling bond alone and H₂ in the gas": {"start": {"HSE06": 0.45, "HISS": 0.38, "LC-ωPBE": 0.42, "r²SCAN": 0.39, "r²SCAN+rVV10": 0.28, "RPBE": 0.8}, "top": {"HSE06": 1.41, "HISS": 1.31, "LC-ωPBE": 1.28, "r²SCAN": 1.34, "r²SCAN+rVV10": 1.22, "RPBE": 1.82}, "end": {"r²SCAN": 0.63, "r²SCAN+rVV10": 0.54}}, "eV over the neutral passivated site alone and a free H atom": {"start": {"HSE06": -0.85, "HISS": -0.83, "LC-ωPBE": -0.74, "r²SCAN": -1.03, "r²SCAN+rVV10": -1.11, "RPBE": -0.78}, "top": {"HSE06": 0.11, "HISS": 0.1, "LC-ωPBE": 0.13, "r²SCAN": -0.09, "r²SCAN+rVV10": -0.17, "RPBE": 0.24}, "end": {"r²SCAN": -0.8, "r²SCAN+rVV10": -0.85}}, "reaction_energy_between_the_separated_parts_eV": {"HSE06": 1.3, "HISS": 1.21, "LC-ωPBE": 1.16, "r²SCAN": 1.42, "r²SCAN+rVV10": 1.39, "RPBE": 1.58}, "agreement_of_the_functionals": {"spread_of_the_barrier": "0.16 eV, or 17% of HSE06's barrier", "all_give_the_reaction_energy_one_sign": true}, "paths": {"HSE06": {"distance_along_it_angstrom": [0.0, 1.21, 2.2, 3.13, 4.69, 6.02, 7.68], "uncorrected_energy_eV": [0.0, 0.28, 0.12, 0.96, 0.35, 0.26, 0.22], "lengths_angstrom": {"Si90–Si93": [2.4, 2.4, 2.41, 2.4, 2.37, 2.4, 3.17], "Si93–H246": [3.54, 3.91, 3.99, 3.38, 2.35, 1.54, 1.53], "Si115–H245": [2.76, 2.1, 1.48, 1.48, 1.48, 1.48, 1.48], "H245–H246": [0.75, 0.78, 2.01, 2.1, 2.8, 3.72, 4.08]}}, "r²SCAN": {"distance_along_it_angstrom": [0.0, 1.09, 2.08, 3.06, 4.6, 5.87, 7.65], "uncorrected_energy_eV": [0.0, 0.22, -0.11, 0.95, 0.37, 0.2, 0.24], "lengths_angstrom": {"Si90–Si93": [2.4, 2.4, 2.41, 2.4, 2.36, 2.39, 3.11], "Si93–H246": [3.55, 3.9, 3.99, 3.32, 2.33, 1.58, 1.53], "Si115–H245": [2.74, 2.14, 1.48, 1.48, 1.48, 1.48, 1.48], "H245–H246": [0.75, 0.78, 1.99, 2.13, 2.79, 3.73, 4.03]}}}, "hydrogen's_vibrations_in_r²SCAN": {"moving_atoms_with_all_others_held": ["H245", "H246"], "harmonic_modes_per_cm": {"start": [293, 339, 434, 545, 715, 4290], "top": ["412i", 339, 547, 610, 666, 2167], "end": [617, 694, 711, 734, 1855, 2199], "H₂ in the gas": [4437]}, "zero_point_energy_to_add_eV": {"barrier": {"H": -0.142, "D": -0.1}, "top_over_H₂_in_the_gas": {"H": -0.01, "D": 0.0}, "reverse_barrier": {"H": -0.154, "D": -0.109}, "reaction_energy": {"H": 0.012, "D": 0.008}}}, "rates": {"about": "Estimates as (kT/h) exp(−barrier/kT), with any zero-point term above, and with no entropy or tunnelling. They are for atoms that already lie as at that end, so the supply of a reactant isn't in them. A barrier under 0.15 eV has none, nor has a path with no top between its ends, or an end that is held or that lies over a dip. The isotope ratio is from the harmonic partition functions of the modes above. An error of 0.1 eV is a factor of 18 at 125 °C, and of 6 at 400 °C.", "forward at 125 °C": {"log10_per_second": {"HSE06": 2.6, "HISS": 2.9, "LC-ωPBE": 3.7}, "spread_in_decades": 1.1, "rate_over_that_with_D_for_every_moving_H": 4.3}, "forward at 400 °C": {"log10_per_second": {"HSE06": 7.0, "HISS": 7.2, "LC-ωPBE": 7.7}, "spread_in_decades": 0.7, "rate_over_that_with_D_for_every_moving_H": 2.7}, "reverse at 125 °C": {"log10_per_second": {"r²SCAN": 5.9, "r²SCAN+rVV10": 6.3}, "spread_in_decades": 0.4, "rate_over_that_with_D_for_every_moving_H": 3.2}, "reverse at 400 °C": {"log10_per_second": {"r²SCAN": 9.0, "r²SCAN+rVV10": 9.2}, "spread_in_decades": 0.2, "rate_over_that_with_D_for_every_moving_H": 2.0}}, "electrons_in_HSE06": {"gap of Si, eV": 1.13, "start": {"iao_charges": {"H245": 0.02, "H246": 0.01, "Si115": -0.07}, "hirshfeld_spins": {"Si115": 0.54}, "localised orbitals over the valence edge of Si": [{"eV": -0.05, "spin": "up", "filling": 1.0, "largest_shares": {"Si115": 0.31, "Si116": 0.06, "Si118": 0.05}}, {"eV": 1.34, "spin": "down", "filling": 0.0, "largest_shares": {"Si115": 0.2}}]}, "top": {"iao_charges": {"H245": -0.1, "H246": 0.03, "Si115": 0.1}, "hirshfeld_spins": {"H246": 0.6}, "localised orbitals over the valence edge of Si": [{"eV": 1.27, "spin": "down", "filling": 0.0, "largest_shares": {"H246": 0.45}}]}, "end": {"iao_charges": {"H245": -0.09, "H246": -0.12, "Si115": 0.1}, "hirshfeld_spins": {"Si90": 0.43, "Si93": 0.07}}}, "ends_in_HSE06": {"start": [{"atom": "H245", "bonds_angstrom": {"H246": 0.749}}, {"atom": "H246", "bonds_angstrom": {"H245": 0.749}}, {"atom": "Si115", "bonds_angstrom": {"Si100": 2.346, "Si106": 2.41, "Si118": 2.431}, "bond_angles_degrees": [104.2, 111.1, 121.4]}], "end": [{"atom": "H245", "bonds_angstrom": {"Si115": 1.476}}, {"atom": "H246", "bonds_angstrom": {"Si93": 1.533}}, {"atom": "Si115", "bonds_angstrom": {"H245": 1.476, "Si100": 2.333, "Si118": 2.436, "Si106": 2.438}, "bond_angles_degrees": [98.9, 103.0, 109.8, 110.3, 113.2, 119.3]}]}, "near_atoms_in_HSE06_angstrom": {"start": {"H246": [-0.07, -0.15, 0.16], "H245": [-0.15, 0.59, 0.06], "Si189": [1.86, 0.39, 1.35], "O236": [-2.25, -0.83, -0.08], "O237": [1.77, 1.74, 0.48], "N128": [2.09, -1.16, 0.53], "O239": [-1.34, -0.66, 2.36], "Si103": [-0.02, -1.89, -2.11], "Si190": [-2.62, -0.37, 1.42], "N161": [0.91, 0.67, 2.85], "Si112": [1.94, -2.27, -0.81], "Si117": [-2.12, -2.26, -0.91], "Si115": [-1.8, 2.64, -0.77], "Si100": [0.07, 2.33, -2.14], "Si93": [0.05, 0.21, -3.36], "Si109": [1.93, 2.84, -0.73], "Si196": [-0.61, 0.24, 3.5], "N136": [-3.19, 1.21, 1.87], "Si106": [-3.67, 2.08, -2.19], "Si104": [3.89, -1.93, -2.17], "Si105": [3.9, 2.2, -2.01], "Si118": [-1.69, 4.76, 0.4], "Si97": [3.88, 0.17, -3.37], "Si85": [1.97, 0.18, -4.8], "Si90": [-1.8, 0.16, -4.88], "N173": [-3.19, 5.34, 1.03]}, "top, those over 0.1 Å from the start": {"H246": [0.0, 0.0, 0.0], "H245": [-1.4, 1.54, 0.22], "O237": [1.68, 1.72, 0.43]}, "end, those over 0.1 Å from the start": {"H246": [1.77, 0.22, -1.99], "H245": [-1.4, 1.53, 0.21], "O237": [1.6, 1.69, 0.43], "Si100": [0.08, 2.45, -2.17], "Si93": [0.56, 0.23, -2.93], "Si90": [-1.85, 0.14, -4.99]}}, "other_routes_in_r²SCAN": ["Its top lies 0.08 eV over the given one's."], "run_times": ["r²SCAN relaxation in our DFT code (244 atoms): 43 s on 16 vCPUs (AMD EPYC).", "r²SCAN single point with a search for lower states in our DFT code, 5 runs (243 to 245 atoms): 87 to 503 s each on 16 vCPUs (AMD EPYC, Intel Xeon).", "sketches of the reaction's routes from a model of springs: 4 s on 2 vCPUs (Intel Xeon).", "searches for saddles and their ends with a learned potential, and not DFT (245 atoms): 64 s on one shared H100.", "r²SCAN single point in our DFT code, 2 runs (245 atoms): 85 to 94 s each on 16 vCPUs (Intel Xeon).", "r²SCAN relaxation of a reaction's end in our DFT code, 7 runs (243 to 245 atoms): 98 to 209 s each on 16 vCPUs (AMD EPYC, Intel Xeon).", "r²SCAN elastic band in our DFT code, 2 runs (245 atoms): 2,337 to 2,964 s each on 16 vCPUs (AMD EPYC, Intel Xeon).", "HSE06 relaxation in our DFT code (244 atoms): 251 s on 16 vCPUs (AMD EPYC).", "HSE06 single point with a search for lower states in our DFT code (244 atoms): 364 s on 32 vCPUs (AMD EPYC).", "HSE06 relaxation of a reaction's end in our DFT code, 2 runs (245 atoms): 407 to 1,069 s each on 16 vCPUs (AMD EPYC, Intel Xeon).", "HSE06 elastic band in our DFT code (245 atoms): 266 s on one H100.", "HSE06 single point with a search for lower states in our DFT code, 4 runs (243 to 245 atoms): 28 to 41 s each on one H100.", "HSE06 relaxation of a reaction's end in our DFT code (243 atoms): 23 s on one H100.", "HISS single point with a search for lower states in our DFT code, 4 runs (243 to 245 atoms): 43 to 53 s each on one H100.", "HISS single point with a search for lower states in our DFT code (244 atoms): 365 s on 32 vCPUs (AMD EPYC).", "RPBE single point with a search for lower states in our DFT code, 5 runs (243 to 245 atoms): 56 to 398 s each on 16 vCPUs (AMD EPYC, Intel Xeon).", "r²SCAN+rVV10 single point with a search for lower states in our DFT code, 5 runs (243 to 245 atoms): 101 to 366 s each on 16 vCPUs (AMD EPYC, Intel Xeon).", "LC-ωPBE single point with a search for lower states in our DFT code, 4 runs (243 to 245 atoms): 63 to 75 s each on one H100.", "LC-ωPBE single point with a search for lower states in our DFT code (244 atoms): 57 s on one H200.", "r²SCAN displacements of hydrogen in our DFT code, 3 runs (245 atoms): 365 to 440 s each on 16 vCPUs (AMD EPYC)."]}